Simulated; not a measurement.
{"formula": "Cu2CdGeSe2S2", "space_group": "Fmm2", "property": "point defect", "of": {"defect": "F on S's site"}, "method": {"name": "HSE06 supercell at one k-point, with the atoms held where r²SCAN left them after a search in PBEsol, and corrected for its size", "program": "VASP 6.6.1, with our DFT code for the band gap and the permittivities, and pydefect 0.10.1 for the correction"}, "notes": ["Only the nearest neighbours are listed, so longer bonds may be left out.", "The remaining notes are on the crystal's structure and ground state.", "r²SCAN puts Cu's and Ag's filled d levels too high, so such a compound's gap is typically 0.6 to 1.1 eV too narrow, and can close."], "caution": "Some of these results are doubtful; see the notes after them.", "structure": {"cell": {"a": 7.944, "b": 7.976, "c": 10.792}, "sites": [["Cu", "8b", 0.25, 0.25, 0], ["Cd", "4a", 0, 0, 0.228], ["Ge", "4a", 0, 0, 0.7329], ["Se", "8c", 0, 0.2324, 0.8714], ["S", "8d", 0.2248, 0, 0.6024]], "relaxed_in": "r²SCAN", "starting_structure": "a calculated one from the Open Quantum Materials Database"}, "values": {"host_band_gap_eV": 1.22, "stable_charges": [1, -1], "transition_levels": [{"charges": "+1/-1", "above_valence_band_eV": 1.05, "below_conduction_band_eV": 0.17}]}, "ground_state": {"method": "r²SCAN", "program": "our DFT code", "energy_above_hull_meV_per_atom": 16, "magnetic_order": "none"}, "notes_on_the_results": {"notes": ["Charges from +1 to −1 were calculated, in a supercell of 48 atoms whose images lie 10.4 Å apart. There, at one mean-value k-point, away from Γ, VASP relaxed eleven defect structures with PBEsol, and then, with r²SCAN, the best at each charge that the defect held. A relaxation stops, often at its first step in the second functional, once it is predicted to gain under 4 meV more in the first or 8 meV in the second, and that gain is counted. One that runs out of steps may have up to 50 meV left. The size correction (after Kumagai and Oba) uses a static permittivity of 11.3 to 11.8 by axis, from our DFT code's perturbation theory with r²SCAN. That functional gives this crystal a direct gap of only 0.48 eV, so the permittivity is a rough one, from a coarse k-mesh that avoids the points of high symmetry.", "VASP then ran HSE06 on two of the defect's structures and on the perfect cell, with the atoms held. Those are the states that were stable in r²SCAN or might become so, and the hybrid hasn't tested any other charge. The valence-band top is the perfect cell's highest level, moved by r²SCAN's step from its k-point to the true top, and the gap of 1.2 eV is HSE06's by our DFT code.", "As the Fermi level rises through the gap, the defect's charge goes from +1 to −1. (+1/−1) lies 1.05 eV above the valence-band top and 0.17 eV below the conduction-band bottom. It takes more than one electron at once (negative U), and there the charge 0 lies 0.16 eV higher by a hydrogen-like estimate.", "Counting from the valence-band top, the study from r²SCAN's energies, in the same gap, has (+1/−1) at 0.97 eV.", "At a charge of +1, it has 1 Ge at 1.83 Å and 1 Cd at 2.58 Å, where S had 1 Ge at 2.27 Å, 2 Cu at 2.29 Å and 1 Cd at 2.57 Å (of which 2 Cu are now 3.38 to 3.45 Å away), and lies 0.7 Å off the site, and 2 Cu atoms have moved 0.7 Å away from the defect's site. At a charge of −1, it has 1 Cu at 2.12 Å and 1 Cd at 2.14 Å, where S had 1 Ge at 2.27 Å, 2 Cu at 2.29 Å and 1 Cd at 2.57 Å (of which 1 Cu is now 3.17 Å away and 1 Ge is now 2.76 Å away), and lies 1.0 Å off the site."], "on_the_method": {"known_error": "Twenty donors' levels were 0.13 eV from measured ones on average, but the eight deeper than 0.1 eV were 0.3 off and the worst 1.2."}}, "run_times": {"this_property": ["Our DFT code, r²SCAN single point (8 atoms, 4×4×4 k-mesh): 10 s on 4 vCPUs (Intel Xeon).", "Our DFT code, HSE06 single point with band energies (8 atoms, 5×5×5 k-mesh, bands at 2 k-points): 1.7 min on 16 vCPUs (Intel Xeon).", "Our DFT code, r²SCAN single point with band energies (8 atoms, 5×5×5 k-mesh, bands at 4 k-points): 13 s on 4 vCPUs (Intel Xeon).", "Our DFT code, r²SCAN DFPT permittivity and Born charges with their ground state (8 atoms, 4×4×4 k-mesh): 14 min on 4 vCPUs (Intel Xeon).", "Our DFT code, r²SCAN DFPT Γ-point phonons with their ground state (8 atoms, 4×4×4 k-mesh): 67 s on 16 vCPUs (Intel Xeon).", "pydefect, finite-size charge corrections, 13 runs: 2 to 3 s each on 4 vCPUs, summing to 27 s.", "Its runs, timed or not, include those on the perfect crystal, and the semilocal search for the defect's structures."]}}